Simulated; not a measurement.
{"formula": "Pd6Ga2Sb", "space_group": "P-62m", "property": "Mössbauer parameters", "of": {"nucleus": "121Sb"}, "method": {"name": "r²SCAN", "program": "dft", "known_error": "In our tests its isomer shifts missed 16 measured ones by 0.5 mm/s on average, and its quadrupole couplings missed 83 measured ones of various elements, three of them Sb's, by 10% in the median."}, "notes": ["The parameters are for atoms at rest. Velocities are for the γ ray of 37.13 keV. The coupling is eQVzz, for the ground level's tabulated quadrupole moment Q of −543 mb (Stone, IAEA, INDC(NDS)-0833, 2021).", "The isomer shift is against InSb, from the density at the nucleus by a straight line that is fitted to the measured shifts of 16 sites. In our tests that line put InSb itself at +0.47 mm/s, and not at zero. How well it ranks similar crystals hasn't been tested.", "Spin–orbit coupling is left out, which can move the gradients at and beside Sb. In our tests it moved some heavy elements' by next to nothing, and Bi's in Bi₂Se₃ by over half."], "values": {"sites": {"Sb": {"isomer_shift_mm_per_s": 1.77, "quadrupole_coupling_mm_per_s": -4.73, "Vzz_1e21_V_per_m2": 10.8, "asymmetry": 0, "Vzz_axis": "along c"}}}, "structure": {"cell": {"a": 7.005, "c": 3.35}, "sites": [["Pd", "3f", 0.2911, 0, 0], ["Pd", "3g", 0.6125, 0, 0.5], ["Ga", "2c", "1/3", "2/3", 0], ["Sb", "1b", 0, 0, 0.5]], "relaxed_in": "r²SCAN", "starting_structure": "a calculated one from the Alexandria database"}, "ground_state": {"method": "r²SCAN", "program": "dft", "energy_above_hull_meV_per_atom": 54, "magnetic_order": "none"}, "notes_on_the_results": {"notes": ["By Löwdin's projections, Sb's valence shell holds 1.53 s and 3.29 p electrons, of which the p orbital along the axis of Vzz holds 1.01 electrons, and the two across it 1.14 each on average. These counts move charge from anions to cations, so they compare only between sites with like neighbours, and to about 0.03 electron. In our tests an imbalance of under 0.2 electron followed the gradient poorly. In a few test crystals an s electron was worth about −19 mm/s of shift, and a p electron +1."]}, "run_times": {"this_property": ["r²SCAN single point with electric field gradients (9 atoms, 3,456 k-points): 19 s on 16 vCPUs (AMD EPYC).", "r²SCAN single point with electric field gradients (9 atoms, 1,539 k-points): 49 s on 4 vCPUs (AMD EPYC).", "r²SCAN single point (9 atoms, 735 k-points): 36 s on 4 vCPUs (AMD EPYC).", "Together these used 11 vCPU-minutes."]}}